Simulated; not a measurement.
{"formula": "Mn3O4", "space_group": "I4_1/a", "property": "relaxed structure and formation energy", "method": {"name": "r²SCAN+U (U = 1.7 eV on Mn)", "program": "dft", "known_error": "On oxides and halides with a U in our tests, it missed measured formation enthalpies by 0.03 eV per atom and volumes by 1% on average. Its competing phases and elements may have used any of our builds. Put on one zero, their energies agreed within 0.13 meV per atom in nine of ten, but about one magnetic run in fifty ended in another state."}, "notes": ["A learned potential took the relaxation's first steps, and DFT finished it. No distortion of lower symmetry was looked for, except any that an order of spins or orbitals brings, so the crystal may be unstable against one.", "The hull is built from a list of measured and predicted phases of these elements, in the same method. Most of those were relaxed by a learned potential and then loosely by DFT, which in a few left the potential's cell as it was.", "The energies of the metals with a U, and of O₂, F₂ and Cl₂, each have a shift that is fitted to measured formation enthalpies.", "A label such as Mn1 counts that element's sites, in the structure's order.", "The formation energy is relative to Mn's fitted energy and O₂'s fitted energy.", "Its gap is called direct or indirect in the zone of the magnetic cell, which is twice as large as the crystal's primitive cell and folds its bands.", "In our tests on oxides, the gap in r²SCAN with a U missed measured ones by 0.5 eV on average, and was about as often too wide as too narrow.", "r²SCAN+U can choose the wrong magnetic order, or give one to a crystal that really has none."], "caution": "Some of these results are doubtful; see the notes after them.", "values": {"formation_energy_eV_per_atom": -2.048, "energy_above_hull_meV_per_atom": 13, "band_gap_eV": 1.52, "gap_is_direct": false, "least_direct_gap_eV": 1.61, "density_g_per_cm3": 4.85, "volume_Å3_per_atom": 11.2, "magnetic_order": "antiferromagnetic", "kind_of_order_is_decided_in_this_method": true, "net_moment_μB_per_formula_unit": 0.0, "dimensions_of_bonding": 3, "is_polar": false, "nearest_neighbours_Å": {"Mn–O": 1.94}, "neighbours": {"Mn1": "4 O at 2.05 Å [MnO₄ tetrahedron]", "Mn2": "6 O (2 at 1.94, 2 at 1.95 and 2 at 2.25 Å) [MnO₆ octahedron, uneven bonds, angles 80 to 100°]", "O": "4 Mn at 1.94 to 2.25 Å"}, "shortest_distances_of_other_pairs_Å": {"Mn–Mn": 3.0}, "lowest_mixture_of_other_formulas": [{"formula": "Mn2O3", "space_group": "Pbca", "share_of_atoms": 0.714, "formation_energy_eV_per_atom": -2.018, "structure_is_from": "the Materials Project"}, {"formula": "MnO", "space_group": "Fm-3m", "share_of_atoms": 0.286, "formation_energy_eV_per_atom": -1.97, "structure_is_from": "the Materials Project"}], "energy_above_that_mixture_meV_per_atom": -44}, "measured": ["Measured on Mn3O4 (α, I41/amd): density 4.72 g/cm³.", "Measured on Mn3O4 (hausmannite, I41/amd): density 4.7 g/cm³ (printed as specific gravity).", "Measured on Mn3O4 (I41/amd): formation enthalpy -1387 kJ/mol, or -2.053 eV/atom (298 K, nonstoichiometric compound).", "Measured on Mn3O4 (I41/amd): formation enthalpy -1386.6 kJ/mol (298 K).", "Measured on Mn3O4 (spinel): formation enthalpy -1388 kJ/mol.", "Measured on Mn3O4 (spinel): saturation moment per atom 0.264 μB (4 K).", "Measured on Mn3O4 (body-centred tetragonal, I41/amd): saturation moment per atom 0.264 μB.", "Measured on Mn3O4 (I41/amd): volume 11.22 Å³/atom (diffraction).", "Measured on Mn3O4 (I41/amd): volume 11.21 Å³/atom (diffraction)."], "structure": {"origin_choice": 2, "cell": {"a": 6.148, "c": 8.298}, "sites": [["Mn", "4a", 0, 0.25, 0.125], ["Mn", "8d", 0, 0, 0.5], ["O", "16f", 0.0338, 0.0192, 0.7317]], "relaxed_in": "r²SCAN+U (U = 1.7 eV on Mn)", "before_relaxation": {"source": "a guess, made by putting other elements into another crystal's structure, and relaxing or resizing it with learned potentials", "space_group": "I4_1/a", "origin_choice": 2, "cell": {"a": 6.116, "c": 8.317}, "sites": [["Mn", "4a", 0, 0.25, 0.125], ["Mn", "8d", 0, 0, 0.5], ["O", "16f", 0.0353, 0.0174, 0.7316]]}}, "notes_on_the_results": {"notes": ["Through its 4 O, Mn1 shares corners with 12 Mn (Mn–O–Mn 113 to 128°). Through its 6 O, Mn2 shares edges with 6 Mn, and corners with 6 Mn (Mn–O–Mn 113 to 128°).", "The crystal lies 13 meV per atom above another structure of this formula, a measured one (COD 9001963) in space group I4_1/amd. That structure has a formation energy of −2.061 eV per atom and 11.3 Å³ per atom, and is listed with 14 atoms in its primitive cell. On its own mesh of k-points, that structure's gap is 1.5 eV in r²SCAN+U (a full calculation may find another magnetic order, and a gap that differs by about 1 eV).", "The relaxed crystal is itself among the listed phases, one built by analogy with a form of Fe₃O₄.", "In its magnetic order, a distortion shifts atoms by up to 0.01 Å, which is averaged out in the structure that is given. Before that averaging, 3/4 of Mn2 has 6 O (4 at 1.94 to 1.95 and 2 at 2.25 to 2.26 Å) and 1/4 has 6 O (4 at 1.93 to 1.95 and 2 at 2.24 to 2.27 Å).", "Occupations of the d shells' natural orbitals, out of 1 for each spin, with U = 1.7 eV on Mn: Mn1, majority 1.00, 0.99, 0.98 × 3 and minority 0.08, 0.07 × 2, 0.04, 0.03; Mn2, majority 1.00 × 2, 0.99, 0.98, 0.47 and minority 0.25, 0.15, 0.08, 0.07, 0.06.", "The electrons with a U may settle in several states, and this is the lowest that a search found in this cell."]}, "run_times": {"relaxation_and_ground_state": ["The learned potential PET-OMat, first guess at the structure, which DFT may not use (14 atoms): 9 s on 4 vCPUs (AMD EPYC).", "r²SCAN+U single point, 14 runs (14 atoms, spin-polarised): from 8 s to 23 s (both of those: 4×4×4 k-mesh, light settings) on 4 vCPUs (AMD EPYC), summing to 3.0 min.", "r²SCAN+U single point, 6 runs (28 atoms, spin-polarised): from 9 s (18 k-points, light settings) to 35 s (108 k-points) on 16 vCPUs (AMD EPYC), summing to 90 s.", "r²SCAN+U search for the lowest filling of the orbitals, 2 runs (spin-polarised, light settings): 34 s (14 atoms, 16 k-points) and 43 s (28 atoms, 12 k-points) on 4 vCPUs (AMD EPYC).", "r²SCAN+U relaxation, 3 runs (spin-polarised): from 11 s (14 atoms, 5×5×5 k-mesh, 6 steps) to 24 s (28 atoms, 32 k-points, 5 steps) on 16 vCPUs (AMD EPYC), summing to 47 s.", "r²SCAN+U single point with band energies, 3 runs (28 atoms, 108 k-points, spin-polarised): from 38 s (bands at 30 k-points) to 1.7 min (bands at 144 k-points) on 16 vCPUs (AMD EPYC), summing to 3.4 min.", "Together these used 1.8 vCPU-hours."]}}